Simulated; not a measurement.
{"formula": "Ra2Sc2O5", "space_group": "Pbam", "property": "electric field gradients and quadrupole couplings", "method": {"name": "r²SCAN", "program": "dft", "known_error": "In our tests on 74 crystals, 83 quadrupole couplings of various elements lay typically 10% from the measured ones, and within 25% four times in five, though small ones can be far off."}, "notes": ["The gradients are for atoms at rest. Vzz is the tensor's principal value of largest size. A coupling is the size of eQVzz/h, for the isotope's tabulated quadrupole moment Q (Stone, IAEA, INDC(NDS)-0833, 2021). A site's number counts its element's sites in the structure's order.", "We haven't compared a gradient at Ra with measurement, so the known error doesn't cover it.", "The values leave out spin–orbit coupling.", "The remaining notes are on the crystal's structure and ground state.", "Nearly all the compounds of Ra from which the hull is built are copies of like elements' compounds, so a missing competing phase is likelier than usual.", "The gap in r²SCAN is typically 20 to 30% too narrow, by our tests."], "caution": "Some of these results are doubtful; see the notes after them.", "values": {"sites": {"Ra": {"Vzz_1e21_V_per_m2": -19.3, "asymmetry": 0.85}, "Sc": {"Vzz_1e21_V_per_m2": 4.59, "asymmetry": 0.14, "Vzz_axis": "towards a neighbouring O", "isotope": "45Sc", "quadrupole_coupling_size_MHz": 24.4, "highest_NQR_line_MHz": 5.22}, "O1": {"Vzz_1e21_V_per_m2": 2.57, "asymmetry": 0.74, "isotope": "17O", "quadrupole_coupling_size_MHz": 1.59, "highest_NQR_line_MHz": 0.439}, "O2": {"Vzz_1e21_V_per_m2": -2.73, "asymmetry": 0.38, "isotope": "17O", "quadrupole_coupling_size_MHz": 1.69, "highest_NQR_line_MHz": 0.493}, "O3": {"Vzz_1e21_V_per_m2": 1.11, "asymmetry": 0.41, "isotope": "17O", "quadrupole_coupling_size_MHz": 0.686, "highest_NQR_line_MHz": 0.199}}}, "structure": {"cell": {"a": 6.071, "b": 12.024, "c": 4.055}, "sites": [["Ra", "4g", 0.2414, 0.1261, 0], ["Sc", "4h", 0.2244, 0.8654, 0.5], ["O", "2b", 0, 0, 0.5], ["O", "4g", 0.2066, 0.3959, 0], ["O", "4h", 0.0045, 0.745, 0.5]], "relaxed_in": "r²SCAN", "starting_structure": "a guess, made by putting other elements into another crystal's structure, with its cell estimated from like compounds, by learned potentials and a fit to DFT's volumes"}, "ground_state": {"method": "r²SCAN", "program": "dft", "energy_above_hull_meV_per_atom": 21, "magnetic_order": "none"}, "notes_on_the_results": {"notes": ["Among the atoms of Sc, Vzz lies along 2 different directions.", "Where the asymmetry is near 1, Vzz's sign and axis say little."]}, "run_times": {"this_property": ["r²SCAN single point with electric field gradients (18 atoms, 150 k-points): 33 s on 4 vCPUs (Intel Xeon)."]}}